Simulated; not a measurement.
{"formula": "MgCoIn", "space_group": "Pmmm", "property": "Bader charges", "method": {"name": "r²SCAN, with Bader's analysis of the density", "program": "our DFT code", "known_error": "In our tests on over 100 crystals, our DFT code's and VASP's mean charges of an element differed by 0.01 e in the median, and by about 0.3 e at most, in perchlorates, where our DFT code's match a calculation with all the electrons."}, "notes": ["A Bader charge is not an oxidation state: in a salt it's usually smaller, and in an alloy it also counts how the atoms share the space.", "Our own script averages the atoms' charges, and gives any maximum of the density on a bond between two like atoms of a non-metal or metalloid to those atoms.", "Electrons between the atoms, as in an electride, count as an atom's unless the density has a maximum there.", "The remaining notes are on the crystal's structure and ground state.", "r²SCAN puts the magnetic metals Cr, Fe and Co too low in energy beside many of their compounds, so one that has been made can seem unstable, most of all where that element is among its competing phases.", "r²SCAN can give a metal moments that are too large, or that the real one lacks, and can choose the wrong order."], "structure": {"cell": {"a": 2.924, "b": 4.336, "c": 4.529}, "sites": [["Mg", "1a", 0, 0, 0], ["Co", "1d", 0.5, 0, 0.5], ["In", "1g", 0, 0.5, 0.5]], "relaxed_in": "r²SCAN", "starting_structure": "a calculated one from the Alexandria database"}, "values": {"mean_charges_e": {"Mg": 1.45, "Co": -1.26, "In": -0.19}, "mean_basin_volumes_Å3": {"Mg": 7.8, "Co": 23.6, "In": 26.0}}, "ground_state": {"method": "r²SCAN", "program": "our DFT code", "energy_above_hull_meV_per_atom": 142, "magnetic_order": "antiferromagnetic"}, "run_times": {"this_property": ["Our DFT code, r²SCAN single point with Bader charges (6 atoms, 768 k-points, spin-polarised): 22 s on 4 vCPUs (AMD EPYC)."]}}